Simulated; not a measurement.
{"formula": "TaMoO5", "space_group": "C2/c", "property": "orbital make-up of the electronic states", "method": {"name": "r²SCAN+U (U = 2.7 eV on Mo), with Löwdin's projections of the states", "program": "our DFT code", "known_error": "In our tests on eleven compounds of Cr to Ni, VASP's U, which acts on other orbitals than our DFT code's, gave the d states 1 to 9 points more of the valence edge, in one made the lowest empty state another band's, and moved the d states' centre up by up to 0.4 eV and the anion's p down by up to 0.6 in the five where those were compared, while another choice of orbitals often changes a share by 10 to 60% of itself."}, "notes": ["Our DFT code projects the states on free atoms' orbitals, made orthogonal by Löwdin's method, and our own script averages over energy, so counts and shares are approximate.", "A shell's centre is the mean energy of the middle 80% of its filled states, over all its element's atoms, and its marks are the means around their 10% and 90% points. Its count includes its share of the bonds, so a formally empty shell has one too.", "What a shell has below the lowest energy that is counted, as in the 2s bands of N, O and F, is left out, so its count can be short.", "Energies are from the valence-band top, and states are counted down to −12 eV. A shell may have gaps between its marks, so its centre is a mean and needn't be a level. Weight in a distant band can pull a mark far out, and the centre too.", "The U lowers the filled states of the shell that it acts on and raises the empty ones, so these figures depend on its size.", "The shares of the highest filled and the lowest empty state are means over any states that are degenerate with them. Those within 0.3 eV can differ, since a flatter band nearby can outweigh that state.", "The rest of the states lies in shells that aren't named, such as most elements' outer s, or in no orbital, as between the atoms. Most metals' empty p shells aren't projected on, so their neighbours' counts and shares take in part of that weight.", "These states are calculated without spin–orbit coupling, which would split Ta 5d.", "The remaining notes are on the crystal's structure and ground state.", "The gap in r²SCAN+U may be too narrow, but a U on Mo or W can also open a gap in a crystal that is really a metal.", "r²SCAN+U can choose the wrong magnetic order, or give one to a crystal that really has none.", "A U can give moments to a compound with one d electron that really has none, as it does the metal SrVO₃, and VO₂, whose ions really pair."], "caution": "The crystal's structure or ground state is in some doubt; see the notes after the results.", "values": {"filled_shells": {"Ta 5d": {"electrons_per_atom": 2.3, "centre_eV": -4.51, "lower_mark_eV": -6.4, "upper_mark_eV": -2.5}, "Mo 4d": {"electrons_per_atom": 3.4, "centre_eV": -4.23, "lower_mark_eV": -6.7, "upper_mark_eV": -0.5}, "O 2p": {"electrons_per_atom": 4.9, "centre_eV": -3.3, "lower_mark_eV": -6.0, "upper_mark_eV": -1.2}}, "shares_within_0.3_eV_of_the_valence_band_top_percent": {"Mo 4d": 52, "O 2p": 41, "Ta 5d": 2, "the rest": 5}, "shares_within_0.3_eV_of_the_conduction_band_bottom_percent": {"Mo 4d": 56, "Ta 5d": 29, "O 2p": 14, "the rest": 1}, "shares_of_the_highest_filled_state_percent": {"Mo 4d": 48, "O 2p": 48, "Ta 5d": 1, "the rest": 4}, "shares_of_the_lowest_empty_state_percent": {"Mo 4d": 56, "Ta 5d": 31, "O 2p": 12, "the rest": 1}, "other_spins_edge_below_the_valence_band_top_eV": 0.6, "other_spins_edge_above_the_conduction_band_bottom_eV": 0.5, "top_and_bottom_have_opposite_spins": false}, "structure": {"cell": {"a": 8.416, "b": 6.228, "c": 7.149, "beta": 115.06}, "sites": [["Ta", "4e", 0, 0.4705, 0.25], ["Mo", "4a", 0, 0, 0], ["O", "4e", 0, 0.1411, 0.25], ["O", "8f", 0.0171, 0.3168, 0.9534], ["O", "8f", 0.2424, 0.0309, 0.6309]], "relaxed_in": "r²SCAN+U (U = 2.7 eV on Mo)", "starting_structure": "a calculated one from the Alexandria database"}, "ground_state": {"method": "r²SCAN+U", "program": "our DFT code", "energy_above_hull_meV_per_atom": 58, "magnetic_order": "ferromagnetic", "kind_of_order_is_decided_in_this_method": false}, "notes_on_the_results": {"notes": ["The remaining notes are on the crystal's structure and ground state.", "The magnetic order is undecided, since the lowest states are too close to rank with confidence.", "The gap depends on the order: in r²SCAN+U and on the same k-points, another state, with opposed spins and no net moment, has a gap that is 0.33 eV wider.", "The electrons with a U may settle in several states, and this is the lowest that a search found in this cell."]}, "run_times": {"this_property": ["Our DFT code, r²SCAN+U single point with density of states (14 atoms, 100 k-points, 1,296-point k-mesh for the density of states, spin-polarised): 52 s on 16 vCPUs (AMD EPYC)."]}}